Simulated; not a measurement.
{"formula": "RbPb2MoF8", "space_group": "P2/m", "property": "Bader charges", "method": {"name": "r²SCAN+U (U = 2.7 eV on Mo), with Bader's analysis of the density", "program": "our DFT code", "known_error": "In our tests on over 100 crystals, our DFT code's and VASP's mean charges of an element differed by 0.01 e in the median, and by about 0.3 e at most, in perchlorates, where our DFT code's match a calculation with all the electrons."}, "notes": ["A Bader charge is not an oxidation state: in a salt it's usually smaller, and in an alloy it also counts how the atoms share the space.", "Our own script averages the atoms' charges, and gives any maximum of the density on a bond between two like atoms of a non-metal or metalloid to those atoms.", "The values leave out spin–orbit coupling.", "The remaining notes are on the crystal's structure and ground state.", "The gap in r²SCAN+U may be too narrow, but a U on Mo or W can also open a gap in a crystal that is really a metal.", "r²SCAN+U can choose the wrong magnetic order, or give one to a crystal that really has none."], "values": {"mean_charges_e": {"Rb": 0.9, "Pb": 1.62, "Mo": 2.18, "F": -0.79}, "mean_basin_volumes_Å3": {"Rb": 23.6, "Pb": 21.9, "Mo": 13.1, "F": 14.8}}, "structure": {"cell": {"a": 4.435, "b": 7.988, "c": 5.745, "beta": 96.8}, "sites": [["Rb", "1a", 0, 0, 0], ["Pb", "2l", 0.5, 0.2536, 0.5], ["Mo", "1b", 0, 0.5, 0], ["F", "2m", 0.4617, 0, 0.7219], ["F", "2n", 0.4137, 0.5, 0.2099], ["F", "4o", 0.0538, 0.3067, 0.7603]], "relaxed_in": "r²SCAN+U (U = 2.7 eV on Mo)", "starting_structure": "a calculated one from the Alexandria database"}, "ground_state": {"method": "r²SCAN+U", "program": "our DFT code", "energy_above_hull_meV_per_atom": 46, "magnetic_order": "antiferromagnetic"}, "run_times": {"this_property": ["Our DFT code, r²SCAN+U single point with Bader charges (24 atoms, 112 k-points, spin-polarised): 49 s on 16 vCPUs (Intel Xeon)."]}}